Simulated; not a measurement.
{"material": "amorphous SiO₂/largely crystalline HfO₂ with an oxide layer of 50% Dy and 50% V", "family": "dipole layers between amorphous silica and largely crystalline hafnia", "design": {"dopant": "Dy", "codopant": "V", "share": 50}, "added_cations_1e14_per_cm2": {"Dy": 3.63, "V": 3.63}, "method": "Learned potentials made this structure. NEP89 quenched the two films, and PET-MAD relaxed them, and then, with every mass set to 25 u, melted the middle of the stack at 5000 K, held it at 3200 K for 4.5 ps, cooled it to 1400 K in 9 ps and then to 100 K, and relaxed it. r²SCAN in our DFT code at 500 eV (PAW, Γ point, dipole correction) then relaxed it for up to 12 steps, towards 0.12 eV/Å. Atoms tagged 0 stayed where the potentials put them, and those tagged 2 moved as one body. The undoped stacks' and crystalline oxides' values were calculated beforehand in our DFT code, with the same PAW files. A threshold shift is the vacuum step of a blank, which is the same stack with a layer of HfO₂, less this stack's. The learned potential is poor for open 4f shells, so it melted Y in place of Dy, and only the DFT relaxation tells the two apart. There Dy is trivalent, with its 4f electrons held in the core, so their levels are left out of the gap.", "check_against_measurements": "This method missed its check: for six elements, differences between mean shifts were 0.32 V off, where 0.25 was allowed and predicting no change gives 0.44. That supports a large change's direction, and not its size. The other quantities are unchecked. Measured with Dy alone, in other stacks: about −0.25 V from a 1 nm cap, of which an unknown share reached the interface (Van Elshocht et al., Journal of Vacuum Science and Technology B 27, 209, 2009). No measured shift was compared for V.", "limits": "There is no silicon channel, gate metal or fixed charge, and the layer was put at the interface by hand. The potentials have no explicit long-range electrostatics. PET-MAD's energies favour large dipoles more than r²SCAN's do, so it probably exaggerates differences between layers. The slab's free faces can set its gap. The melt's height is fixed by an assumed volume for each oxide, which the added thickness mostly repeats.", "note": "This is one small glass. Its step scatters from glass to glass by 0.6 to 1.2 V, depending on the layer, so only the mean of many is a prediction. A state's shares are as our DFT code divides it among the atoms, and another division would give other shares.", "caution": "Some of these results are doubtful; see the notes after them.", "zero_of_the_shifts": "The blank only adds HfO₂ to HfO₂, which should shift nothing, yet its vacuum step lies 0.26 ± 0.05 V from that of the stack with no layer, for an unknown cause. So the zero of these shifts is unsure by about that much, and those from the blank were mostly more negative than the measured ones.", "threshold_shift_of_all_cells_V": {"mean": -0.297, "standard_error": 0.083, "cells": 126, "mean_from_the_stack_with_no_layer": -0.037}, "r2SCAN": {"vacuum_step_hafnia_less_silica_eV": -0.504, "slab_gap_eV": 2.558, "highest_filled_state_shares": {"O": 0.95, "Si": 0.0, "Hf": 0.05, "Dy": 0.0, "V": 0.0}, "lowest_empty_state_shares": {"O": 0.24, "Si": 0.0, "Hf": 0.02, "Dy": 0.03, "V": 0.72}, "threshold_shift_V": -0.865, "largest_force_left_eV_per_angstrom": 0.395, "dopants": {"Dy": {"effective_coordination_number": 4.83, "oxygen_bond_angstrom": 2.214, "share_of_its_oxygens_on_Si": 0.33, "share_of_its_oxygens_on_Hf": 0.27}, "V": {"effective_coordination_number": 3.96, "oxygen_bond_angstrom": 1.718, "share_of_its_oxygens_on_Si": 0.18, "share_of_its_oxygens_on_Hf": 0.41}}, "Si_O_Si_bridges": 45, "oxygens_on_one_Si": 6, "O_O_bonds": 0}, "structure_from_the_learned_potentials": {"cell_angstrom": [10.5, 10.5, 30.0], "elements": "O O Si O O O O Si Si O O Si O O O Si O O Si Si Si O O Si O O O Si O O Si Si O O O O O Si Si O O O Si Si O O Si O O Si O O O O O O O O O Si O Si Si O O O O Si Si O O Si Hf O O O Hf Hf O O O Hf O Hf O Hf Hf O O Hf Hf O O O O Hf O O O O Hf Hf O Hf Hf O O O O O O O O O Hf Hf Hf Hf O O O O O Hf O O Hf O O O O Hf O O O Hf Hf O O O Hf O O O O O O O O Dy V V O O V O Dy Dy O V O O O O O O Dy O", "tags": "100010111010110001101101111100110011101101010001000101011110010100001000112212121111212222222122211212122112112211121222122111111112122211221221111111111111111111111111", "positions_angstrom": [[9.8, 1.982, 11.389], [0.514, 7.755, 8.26], [7.578, 5.099, 6.299], [5.448, 2.96, 7.653], [0.16, 10.006, 10.821], [6.96, 9.418, 6.082], [2.102, 6.309, 12.871], [6.375, 6.067, 11.641], [2.574, 0.593, 9.644], [1.35, 4.02, 5.714], [1.483, 9.356, 13.019], [0.034, 3.964, 6.699], [1.257, 1.511, 9.631], [2.881, 0.975, 13.724], [3.249, 5.728, 5.945], [6.077, 6.374, 8.553], [7.47, 6.648, 5.725], [9.575, 6.395, 9.737], [10.323, 1.019, 10.25], [3.808, 7.034, 6.709], [5.309, 3.212, 11.246], [6.038, 4.516, 11.966], [5.039, 7.69, 5.88], [7.956, 0.136, 12.63], [10.298, 5.304, 11.997], [7.874, 0.19, 10.987], [6.143, 1.975, 10.574], [5.517, 8.974, 12.172], [6.71, 7.757, 7.986], [0.316, 5.029, 7.89], [6.525, 0.451, 10.077], [3.98, 2.17, 13.912], [4.504, 6.445, 8.083], [2.979, 3.756, 7.786], [6.6, 7.036, 14.945], [2.904, 0.219, 11.175], [9.996, 7.801, 12.064], [4.164, 3.02, 8.61], [9.425, 6.486, 11.318], [0.012, 6.754, 18.622], [4.05, 3.232, 5.462], [1.593, 5.908, 10.146], [5.555, 2.891, 6.047], [0.035, 9.311, 12.256], [9.461, 0.794, 8.893], [3.743, 1.508, 9.018], [9.966, 0.881, 7.363], [5.554, 9.74, 10.696], [0.534, 10.145, 7.051], [2.902, 4.169, 6.195], [2.411, 9.718, 8.79], [6.256, 6.223, 10.083], [6.595, 4.036, 5.535], [4.459, 2.57, 12.434], [0.008, 2.388, 7.087], [9.391, 10.054, 13.123], [6.782, 9.557, 13.008], [1.712, 3.782, 12.078], [4.127, 9.289, 12.939], [0.559, 6.25, 8.901], [9.084, 4.483, 6.133], [2.838, 10.228, 12.692], [1.488, 8.949, 7.704], [4.469, 3.823, 9.994], [8.576, 0.774, 6.553], [6.12, 1.372, 5.872], [6.996, 5.216, 7.834], [7.029, 0.372, 6.808], [1.516, 5.324, 11.744], [2.605, 8.134, 6.819], [6.599, 0.377, 8.432], [6.583, 7.89, 6.361], [1.754, 2.006, 19.146], [2.983, 9.037, 20.864], [6.508, 5.5, 24.53], [1.589, 0.252, 22.724], [4.355, 3.736, 20.414], [2.7, 8.999, 23.006], [10.405, 7.517, 15.173], [9.366, 3.751, 22.525], [2.916, 3.839, 19.039], [1.632, 5.446, 19.235], [3.036, 0.237, 18.891], [9.617, 3.743, 20.388], [4.066, 2.002, 24.494], [1.735, 9.137, 18.965], [0.114, 0.249, 24.111], [4.119, 0.253, 22.53], [9.315, 2.002, 24.485], [2.703, 2.002, 23.015], [7.95, 5.5, 23.002], [9.313, 5.505, 24.481], [6.51, 8.995, 24.53], [8.224, 2.075, 20.875], [1.257, 2.001, 24.538], [5.365, 0.247, 24.115], [4.117, 3.749, 22.531], [7.735, 7.218, 19.139], [8.995, 6.067, 16.679], [6.836, 3.748, 22.723], [4.16, 7.28, 20.455], [5.363, 7.247, 24.108], [5.74, 3.602, 18.905], [5.364, 3.748, 24.116], [7.952, 1.999, 23.008], [8.202, 5.39, 20.834], [5.416, 5.658, 20.337], [1.586, 3.75, 22.725], [2.938, 5.502, 20.918], [8.254, 9.074, 20.798], [9.364, 7.249, 22.519], [6.836, 0.249, 22.721], [0.256, 5.466, 20.698], [2.777, 7.205, 18.974], [6.93, 2.0, 19.297], [0.111, 3.75, 24.114], [7.106, 9.207, 18.829], [2.7, 5.502, 23.008], [1.256, 5.503, 24.532], [9.368, 0.254, 22.523], [6.009, 8.54, 17.256], [4.114, 7.248, 22.524], [6.509, 1.996, 24.534], [4.415, 0.197, 20.355], [5.503, 1.958, 20.767], [0.551, 0.344, 18.793], [9.677, 0.231, 20.35], [2.991, 1.979, 20.823], [8.278, 3.749, 18.76], [7.955, 6.31, 12.035], [5.476, 8.797, 20.147], [0.111, 7.25, 24.106], [0.234, 8.86, 20.324], [1.583, 7.25, 22.714], [4.066, 8.998, 24.481], [7.95, 8.999, 23.0], [6.92, 5.343, 19.024], [2.25, 2.31, 17.081], [6.834, 7.249, 22.713], [1.258, 8.997, 24.53], [9.391, 7.21, 20.37], [9.315, 9.001, 24.476], [4.065, 5.503, 24.486], [8.307, 0.42, 18.894], [1.208, 8.397, 17.125], [7.632, 2.597, 16.279], [5.814, 0.385, 18.826], [1.641, 5.049, 16.352], [5.924, 5.858, 17.346], [2.036, 6.941, 14.936], [1.968, 3.406, 15.874], [6.975, 1.502, 15.153], [5.222, 1.734, 14.829], [8.963, 8.726, 17.43], [5.596, 7.19, 16.3], [7.76, 1.521, 13.473], [10.293, 3.222, 13.038], [9.387, 3.922, 16.62], [3.972, 7.257, 15.782], [10.067, 7.598, 17.007], [0.264, 2.039, 20.615], [0.395, 3.747, 18.661], [9.072, 4.432, 14.445], [7.202, 0.066, 15.768], [3.235, 3.408, 14.66], [0.506, 2.831, 15.203], [8.617, 6.469, 14.48], [5.567, 7.338, 12.213]]}, "structure_after_r2SCAN": {"cell_angstrom": [10.5, 10.5, 30.0], "elements": "O O Si O O O O Si Si O O Si O O O Si O O Si Si Si O O Si O O O Si O O Si Si O O O O O Si Si O O O Si Si O O Si O O Si O O O O O O O O O Si O Si Si O O O O Si Si O O Si Hf O O O Hf Hf O O O Hf O Hf O Hf Hf O O Hf Hf O O O O Hf O O O O Hf Hf O Hf Hf O O O O O O O O O Hf Hf Hf Hf O O O O O Hf O O Hf O O O O Hf O O O Hf Hf O O O Hf O O O O O O O O Dy V V O O V O Dy Dy O V O O O O O O Dy O", "tags": "100010111010110001101101111100110011101101010001000101011110010100001000112212121111212222222122211212122112112211121222122111111112122211221221111111111111111111111111", "positions_angstrom": [[9.801, 1.982, 11.361], [0.514, 7.755, 8.26], [7.578, 5.099, 6.299], [5.448, 2.96, 7.653], [0.216, 10.03, 10.818], [6.96, 9.418, 6.082], [2.343, 6.435, 12.652], [6.409, 6.044, 11.632], [2.578, 0.596, 9.63], [1.35, 4.02, 5.714], [1.527, 9.367, 13.005], [0.034, 3.964, 6.699], [1.266, 1.52, 9.611], [2.931, 0.998, 13.698], [3.249, 5.728, 5.945], [6.077, 6.374, 8.553], [7.47, 6.648, 5.725], [9.584, 6.324, 9.712], [10.339, 1.02, 10.234], [3.808, 7.034, 6.709], [5.382, 3.186, 11.214], [6.056, 4.498, 11.96], [5.039, 7.69, 5.88], [7.974, 0.073, 12.623], [10.416, 5.392, 12.046], [7.902, 0.142, 10.981], [6.258, 2.005, 10.496], [5.526, 8.951, 12.15], [6.71, 7.757, 7.986], [0.316, 5.029, 7.89], [6.559, 0.447, 10.074], [4.088, 2.158, 13.868], [4.504, 6.445, 8.083], [2.979, 3.756, 7.786], [7.029, 7.175, 14.614], [2.93, 0.22, 11.154], [10.008, 7.832, 11.95], [4.164, 3.02, 8.61], [9.471, 6.476, 11.284], [0.527, 6.994, 18.223], [4.05, 3.232, 5.462], [1.637, 5.95, 10.078], [5.555, 2.891, 6.047], [0.068, 9.308, 12.237], [9.461, 0.794, 8.893], [3.743, 1.508, 9.018], [9.966, 0.881, 7.363], [5.546, 9.766, 10.702], [0.534, 10.145, 7.051], [2.902, 4.169, 6.195], [2.411, 9.718, 8.79], [6.268, 6.203, 10.075], [6.595, 4.036, 5.535], [4.604, 2.408, 12.369], [0.008, 2.388, 7.087], [9.427, 10.03, 13.114], [6.785, 9.518, 12.977], [1.832, 3.85, 11.937], [4.115, 9.238, 12.95], [0.559, 6.25, 8.901], [9.084, 4.483, 6.133], [2.875, 10.259, 12.668], [1.488, 8.949, 7.704], [4.492, 3.803, 9.997], [8.576, 0.774, 6.553], [6.12, 1.372, 5.872], [6.996, 5.216, 7.834], [7.029, 0.372, 6.808], [1.651, 5.401, 11.67], [2.605, 8.134, 6.819], [6.599, 0.377, 8.432], [6.583, 7.89, 6.361], [2.036, 1.867, 18.698], [3.242, 8.94, 20.383], [6.791, 5.417, 24.054], [1.872, 0.169, 22.248], [4.647, 3.649, 19.947], [2.983, 8.916, 22.53], [10.788, 7.311, 14.73], [9.649, 3.667, 22.05], [3.209, 3.716, 18.585], [1.99, 5.377, 18.678], [3.29, 0.106, 18.428], [9.928, 3.655, 19.943], [4.349, 1.919, 24.018], [1.972, 8.993, 18.52], [0.397, 0.165, 23.635], [4.402, 0.169, 22.054], [9.598, 1.918, 24.01], [2.986, 1.918, 22.539], [8.233, 5.416, 22.526], [9.596, 5.421, 24.006], [6.792, 8.912, 24.055], [8.509, 1.965, 20.373], [1.54, 1.917, 24.062], [5.648, 0.163, 23.639], [4.4, 3.666, 22.055], [8.138, 7.135, 18.636], [9.534, 5.91, 16.386], [7.118, 3.664, 22.247], [4.445, 7.218, 19.991], [5.646, 7.164, 23.633], [6.043, 3.56, 18.471], [5.647, 3.665, 23.64], [8.235, 1.916, 22.532], [8.49, 5.329, 20.39], [5.696, 5.62, 19.848], [1.869, 3.667, 22.249], [3.217, 5.433, 20.42], [8.51, 8.984, 20.333], [9.647, 7.165, 22.043], [7.119, 0.165, 22.245], [0.524, 5.402, 20.107], [3.145, 7.132, 18.464], [7.208, 1.902, 18.757], [0.394, 3.666, 23.638], [7.347, 9.097, 18.444], [2.983, 5.418, 22.532], [1.539, 5.419, 24.056], [9.651, 0.17, 22.048], [6.146, 8.189, 17.048], [4.397, 7.164, 22.048], [6.792, 1.913, 24.059], [4.682, 0.119, 19.885], [5.777, 1.866, 20.25], [0.808, 0.228, 18.331], [9.936, 0.16, 19.894], [3.28, 1.877, 20.354], [8.565, 3.698, 18.388], [8.007, 6.244, 11.966], [5.776, 8.745, 19.781], [0.394, 7.166, 23.63], [0.51, 8.833, 19.969], [1.866, 7.167, 22.238], [4.349, 8.914, 24.005], [8.233, 8.915, 22.524], [7.232, 5.284, 18.63], [2.568, 2.195, 16.651], [7.117, 7.166, 22.237], [1.541, 8.913, 24.055], [9.73, 7.156, 19.924], [9.598, 8.917, 24.0], [4.347, 5.419, 24.01], [8.574, 0.267, 18.419], [1.67, 8.42, 16.515], [7.722, 2.255, 16.391], [6.066, 0.27, 18.343], [2.125, 5.136, 16.407], [6.586, 5.556, 16.724], [2.502, 7.428, 14.58], [2.276, 3.546, 15.75], [6.988, 1.307, 15.165], [5.263, 1.664, 14.839], [9.336, 8.618, 16.784], [5.986, 6.951, 15.911], [7.741, 1.419, 13.503], [10.463, 3.241, 12.93], [9.533, 3.728, 16.367], [4.405, 6.85, 15.319], [10.486, 7.509, 16.53], [0.562, 1.951, 20.159], [0.665, 3.612, 18.158], [8.997, 4.171, 14.252], [7.135, -0.189, 15.645], [3.46, 3.534, 14.455], [0.773, 3.127, 15.014], [8.925, 6.264, 14.279], [5.59, 7.325, 12.17]]}, "notes_on_the_results": {"known_limit": "Where our DFT code holds a lanthanide's 4f shell in the core, it uses pslibrary's PAW files with an added f projector. That projector was set by agreement with VASP, so a repeat in VASP isn't wholly independent. "}, "run_times": ["melt and quench of 2 cells with the learned potential PET-MAD, 64 runs (168 atoms): 2,543 to 5,725 s each on 4 vCPUs (AMD EPYC, Intel Xeon).", "r²SCAN relaxation in our DFT code, 128 runs (168 atoms): 115 to 1,198 s each on 16 vCPUs (AMD EPYC, Intel Xeon).", "HSE06 single point in our DFT code, 4 runs (168 atoms): 693 to 1,513 s each on 16 vCPUs (AMD EPYC, Intel Xeon)."]}